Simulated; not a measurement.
{"formula": "TiPd2Au2", "space_group": "P2_1/m", "property": "relaxed structure and formation energy", "method": {"name": "r²SCAN", "program": "our DFT code", "known_error": "On alloys and other crystals with few anions or none in our tests, it missed measured formation enthalpies by 0.05 eV per atom and volumes by 1.5% on average. Its competing phases and elements may have used any of our builds. Put on one zero, their energies agreed within 0.13 meV per atom in nine of ten, but about one magnetic run in fifty ended in another state."}, "notes": ["A learned potential took the relaxation's first steps, and DFT finished it. No distortion of lower symmetry was looked for, except any that an order of spins or orbitals brings, so the crystal may be unstable against one.", "The values with spin–orbit coupling rest on a further run, with no atom moved. All the others leave it out. In our tests on six compounds, our DFT code and VASP differed by 0.01 eV per atom on average in the coupling's effect on the formation energy.", "The hull is built from a list of measured and predicted phases of these elements, in the same method. Most of those were relaxed by a learned potential and then loosely by DFT, which in a few left the potential's cell as it was.", "In our tests the cohesive energies of 22 transition metals missed by 0.4 eV per atom on average, and a compound carries its elements' errors in proportion.", "The states at the Fermi level are averaged over about 0.1 eV.", "A label such as Pd1 counts that element's sites, in the structure's order.", "The formation energy is relative to ω-Ti (lower in r²SCAN than its usual form), fcc Pd (ferromagnetic in r²SCAN, unlike the real metal; the moments lower that metal by about 10 meV per Pd atom) and fcc Au."], "values": {"formation_energy_eV_per_atom": -0.435, "energy_above_hull_meV_per_atom": 36, "cohesive_energy_eV_per_atom": 4.38, "band_gap_eV": 0.0, "states_at_fermi_level_per_eV_per_atom": 0.59, "unenhanced_sommerfeld_coefficient_mJ_per_K2_per_mol_of_atoms": 1.39, "density_g_per_cm3": 13.66, "volume_Å3_per_atom": 15.92, "magnetic_order": "none", "formation_energy_with_spin_orbit_eV_per_atom": -0.449, "band_gap_with_spin_orbit_eV": 0.0, "states_at_fermi_level_with_spin_orbit_per_eV_per_atom": 0.59, "dimensions_of_bonding": 3, "is_polar": false, "nearest_neighbours_Å": {"Ti–Au": 2.73, "Pd–Au": 2.76}, "neighbours": {"Ti": "5 Au at 2.73 to 2.89 Å and 7 Pd at 2.80 to 2.87 Å [anticuboctahedron]", "Pd1": "5 Au at 2.76 to 2.85 Å, 4 Ti (2 at 2.80, 1 at 2.81 and 1 at 2.83 Å) and 3 Pd (1 at 2.81 and 2 at 2.82 Å) [anticuboctahedron]", "Pd2": "6 Au at 2.80 to 2.93 Å, 3 Ti (1 at 2.80 and 2 at 2.87 Å) and 3 Pd (2 at 2.80 and 1 at 2.81 Å) [anticuboctahedron]", "Au1": "3 Ti (1 at 2.73 and 2 at 2.79 Å), 6 Pd at 2.78 to 2.93 Å and 3 Au (2 at 2.85 and 1 at 2.89 Å) [anticuboctahedron]", "Au2": "2 Ti at 2.75 and 2.89 Å, 5 Pd at 2.76 to 2.85 Å and 5 Au (2 at 2.85, 1 at 2.89 and 2 at 2.92 Å) [anticuboctahedron]"}, "shortest_distances_of_other_pairs_Å": {"Ti–Ti": 3.9}, "lowest_mixture_of_other_formulas": [{"formula": "Ti2Pd4Au3", "space_group": "C2/m", "share_of_atoms": 0.514, "formation_energy_eV_per_atom": -0.52, "structure_is_from": "Alexandria"}, {"formula": "Ti2Pd3Au6", "space_group": "C2/m", "share_of_atoms": 0.314, "formation_energy_eV_per_atom": -0.395, "structure_is_by_analogy": true}, {"formula": "TiPd3Au2", "space_group": "Cmmm", "share_of_atoms": 0.171, "formation_energy_eV_per_atom": -0.456, "structure_is_from": "Alexandria"}], "energy_above_that_mixture_meV_per_atom": 34}, "structure": {"cell": {"a": 4.923, "b": 4.624, "c": 7.374, "beta": 108.49}, "sites": [["Ti", "2e", 0.0697, 0.25, 0.3064], ["Pd", "2e", 0.666, 0.25, 0.5042], ["Pd", "2e", 0.8661, 0.25, 0.9063], ["Au", "2e", 0.2507, 0.25, 0.6967], ["Au", "2e", 0.4605, 0.25, 0.1094]], "relaxed_in": "r²SCAN", "before_relaxation": {"source": "a calculated one from the Alexandria database", "space_group": "P2_1/m", "cell": {"a": 4.971, "b": 4.653, "c": 7.456, "beta": 108.6}, "sites": [["Ti", "2e", 0.0705, 0.25, 0.3053], ["Pd", "2e", 0.6662, 0.25, 0.5035], ["Pd", "2e", 0.8664, 0.25, 0.905], ["Au", "2e", 0.2505, 0.25, 0.6958], ["Au", "2e", 0.4613, 0.25, 0.1087]]}}, "notes_on_the_results": {"notes": ["The crystal lies 36 meV per atom above another structure of this formula, one built by analogy with a form of TaPd₂Au₂, in space group C2/m. That structure has a formation energy of −0.472 eV per atom and 15.9 Å³ per atom, and is listed with 5 atoms in its primitive cell. On its own mesh of k-points, that structure's gap is zero in r²SCAN.", "No lower state came from starting with parallel or opposed spins."]}, "run_times": {"relaxation_and_ground_state": ["The learned potential PET-MAD, first guess at the structure, which DFT may not use (10 atoms): 15 s on 4 vCPUs (Intel Xeon).", "Our DFT code, r²SCAN single point, 2 runs (10 atoms): 39 s (192 k-points, light settings) and 61 s (60 k-points, spin-polarised) on 4 vCPUs (Intel Xeon).", "Our DFT code, r²SCAN single point, 9 runs: from 8 s (10 atoms, 192 k-points, spin-polarised, light settings) to 56 s (20 atoms, 96 k-points, spin-polarised, light settings) on 16 vCPUs, summing to 3.8 min.", "Our DFT code, r²SCAN relaxation (10 atoms, 240 k-points, 5 steps): 15 s on 16 vCPUs (Intel Xeon).", "Our DFT code, r²SCAN single point with band energies (10 atoms, 270 k-points, bands at 391 k-points): 29 s on 16 vCPUs (Intel Xeon).", "Our DFT code, r²SCAN single point with density of states (10 atoms, 120 k-points, 960-point k-mesh for the density of states): 20 s on 16 vCPUs (Intel Xeon).", "Our DFT code, r²SCAN+SOC single point with density of states (10 atoms, 120 k-points, 960-point k-mesh for the density of states): 80 s on 16 vCPUs (Intel Xeon).", "Together these used 1.8 vCPU-hours."]}}